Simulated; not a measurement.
{"formula": "Pt3Cu3Ga2", "space_group": "Pmmm", "property": "electric field gradients and quadrupole couplings", "method": {"name": "r²SCAN", "program": "dft", "known_error": "These runs use's own PAW data, which differ from the ground state's."}, "notes": ["The gradients are for atoms at rest. Vzz is the tensor's principal value of largest size. A coupling is the size of eQVzz/h, for the isotope's tabulated quadrupole moment Q (Stone, IAEA, INDC(NDS)-0833, 2021). A site's number counts its element's sites in the structure's order.", "Spin–orbit coupling is left out, which can move the gradients at and beside Pt. In our tests it moved some heavy elements' by next to nothing, and Bi's in Bi₂Se₃ by over half."], "caution": "Some of these results are doubtful; see the notes after them.", "values": {"sites": {"Pt1": {"Vzz_1e21_V_per_m2": 19.7, "asymmetry": 0.92, "Vzz_axis": "along c"}, "Pt2": {"Vzz_1e21_V_per_m2": -13.5, "asymmetry": 0.27, "Vzz_axis": "along b"}, "Pt3": {"Vzz_1e21_V_per_m2": -18.3, "asymmetry": 0.95, "Vzz_axis": "along a"}, "Cu1": {"Vzz_1e21_V_per_m2": -4.09, "asymmetry": 0.62, "isotope": "63Cu", "quadrupole_coupling_size_MHz": 21.7, "highest_NQR_line_MHz": 11.5}, "Cu2": {"Vzz_1e21_V_per_m2": -3.38, "asymmetry": 0.37, "isotope": "63Cu", "quadrupole_coupling_size_MHz": 18.0, "highest_NQR_line_MHz": 9.2}, "Ga": {"Vzz_1e21_V_per_m2": 2.5, "asymmetry": 0.23, "isotope": "69Ga", "quadrupole_coupling_size_MHz": 10.3, "highest_NQR_line_MHz": 5.21}}}, "structure": {"cell": {"a": 3.869, "b": 3.909, "c": 7.19}, "sites": [["Pt", "1a", 0, 0, 0], ["Pt", "1c", 0, 0, 0.5], ["Pt", "1f", 0.5, 0.5, 0], ["Cu", "1h", 0.5, 0.5, 0.5], ["Cu", "2r", 0, 0.5, 0.2559], ["Ga", "2s", 0.5, 0, 0.25]], "relaxed_in": "r²SCAN", "starting_structure": "a calculated one from the Alexandria database"}, "ground_state": {"method": "r²SCAN", "program": "dft", "energy_above_hull_meV_per_atom": 26, "magnetic_order": "none"}, "notes_on_the_results": {"notes": ["By Löwdin's projections in the DFT code, Pt1's d orbitals hold 9.05 electrons, and dxy + dx²−y² − (dxz + dyz)/2 − dz² is −0.04, with z along the axis of Vzz; Pt2's d orbitals hold 9.14 electrons, and dxy + dx²−y² − (dxz + dyz)/2 − dz² is −0.08, with z along the axis of Vzz; Pt3's d orbitals hold 9.07 electrons, and dxy + dx²−y² − (dxz + dyz)/2 − dz² is −0.04, with z along the axis of Vzz. These counts move charge from anions to cations, so they compare only between sites with like neighbours, and to about 0.03 electron. A positive imbalance makes Vzz more positive, but uneven p orbitals, which aren't counted, often outweigh it.", "The gradient at Pt1, Pt2 and Pt3 is what is left of large parts that cancel.", "At Cu1, Cu2 and Ga, a coarser mesh of k-points may change the gradient by up to a quarter, or by 0.04 × 10²¹ V/m² where it is small.", "We haven't compared a gradient at Pt1, Pt2 and Pt3 with measurement, so the known error doesn't cover it.", "Where the asymmetry is near 1, Vzz's sign and axis say little."]}, "run_times": {"this_property": ["r²SCAN single point with electric field gradients (8 atoms, 3,600 k-points): 3.5 min on 4 vCPUs (Intel Xeon).", "r²SCAN single point with electric field gradients on a coarser k-mesh as a check (8 atoms, 1,728 k-points): 60 s on 4 vCPUs (Intel Xeon).", "r²SCAN single point (8 atoms, 810 k-points): 43 s on 4 vCPUs (AMD EPYC).", "Together these used 21 vCPU-minutes."]}}